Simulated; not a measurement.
{"formula": "In8Sn2Bi", "space_group": "C2/m", "property": "orbital make-up of the electronic states", "method": {"name": "r²SCAN, with Löwdin's projections of the states", "program": "our DFT code", "known_error": "In our tests on 61 crystals, our DFT code and VASP agreed within 0.05 eV on a centre and 1 point on a share nine times in ten, but another choice of orbitals often changes a share by 10 to 60% of itself, and typically moves a centre by 0.1 eV, or by 0.3 for an early metal's d and 0.7 for a metal's p."}, "notes": ["Our DFT code projects the states on free atoms' orbitals, made orthogonal by Löwdin's method, and our own script averages over energy, so counts and shares are approximate.", "A shell's centre is the mean energy of the middle 80% of its filled states, over all its element's atoms, and its marks are the means around their 10% and 90% points. Its count includes its share of the bonds, so a formally empty shell has one too.", "Energies are from the Fermi level, and states are counted down to −17 eV. A shell may have gaps between its marks, so its centre is a mean and needn't be a level. Weight in a distant band can pull a mark far out, and the centre too.", "Densities of states are of both spins, and are converged to about 5%, except beside narrow peaks and in dips. Those at the Fermi level are averaged over about 0.1 eV, so beside a steep edge they take in its tail.", "The rest of the states lies in shells that aren't named, such as most elements' outer s, or in no orbital, as between the atoms.", "These states are calculated without spin–orbit coupling, which would split Bi 6p, In 5p and Sn 5p.", "The remaining notes are on the crystal's structure and ground state.", "r²SCAN puts grey tin, the reference for Sn, about 0.1 eV per atom too far below white tin, the metal (against the real difference in Mehl et al., arXiv:2010.07168). So a metal's formation energy can be about 0.1 eV too high for each Sn atom, as our fit to measured intermetallics also finds, with a wide scatter. That changes its energy above the hull only where elemental Sn is a competing phase."], "caution": "The crystal's structure or ground state is in some doubt; see the notes after the results.", "structure": {"cell": {"a": 17.433, "b": 6.166, "c": 6.499, "beta": 118.61}, "sites": [["In", "4i", 0.1951, 0, 0.0147], ["In", "4i", 0.4169, 0, 1.0497], ["In", "8j", 0.0921, 0.249, 0.5176], ["Sn", "4i", 0.2648, 0, 0.5542], ["Bi", "2a", 0, 0, 0]], "relaxed_in": "r²SCAN", "starting_structure": "a calculated one from the Alexandria database"}, "values": {"filled_shells": {"In 5s": {"electrons_per_atom": 1.3, "centre_eV": -4.59, "lower_mark_eV": -8.1, "upper_mark_eV": -1.1}, "In 5p": {"electrons_per_atom": 1.7, "centre_eV": -3.56, "lower_mark_eV": null, "upper_mark_eV": -0.6}, "Sn 5s": {"electrons_per_atom": 1.5, "centre_eV": -6.77, "lower_mark_eV": -9.6, "upper_mark_eV": -2.0}, "Sn 5p": {"electrons_per_atom": 2.4, "centre_eV": -3.14, "lower_mark_eV": -7.4, "upper_mark_eV": -0.6}, "Bi 6s": {"electrons_per_atom": 1.8, "centre_eV": -10.62, "lower_mark_eV": -11.4, "upper_mark_eV": -4.9}, "Bi 6p": {"electrons_per_atom": 3.1, "centre_eV": -2.42, "lower_mark_eV": -6.1, "upper_mark_eV": -0.5}}, "states_at_the_fermi_level_per_eV_per_atom": 0.47, "mean_states_per_eV_per_atom_in_ranges_from_the_fermi_level": {"−1.5 to 0 eV": 0.48, "−0.3 to 0 eV": 0.45, "0 to 0.3 eV": 0.49, "0 to 1.5 eV": 0.48}, "shares_at_the_fermi_level_percent": {"In 5p": 49, "In 5s": 19, "Sn 5p": 16, "Bi 6p": 10, "Sn 5s": 3, "Bi 6s": 1, "the rest": 2}, "states_at_the_fermi_level_per_eV_per_atom_of_its_element": {"In 5s": 0.12, "In 5p": 0.31, "Sn 5s": 0.082, "Sn 5p": 0.41, "Bi 6s": 0.042, "Bi 6p": 0.52}}, "ground_state": {"method": "r²SCAN", "program": "our DFT code", "energy_above_hull_meV_per_atom": 95, "magnetic_order": "none"}, "notes_on_the_results": {"notes": ["Part of In 5p lies far down, among the s bands, which pull its lower mark down to −8.7 eV, so that isn't given as a value.", "Within 1.5 eV of the Fermi level the density of states, per eV and atom and averaged over about 0.1 eV, is highest (0.52) at −1.20 eV. Within 1.5 eV of the Fermi level it is lowest (0.44) at −0.25 eV.", "The remaining notes are on the crystal's structure and ground state.", "The crystal's relaxation moved far from the starting structure."]}, "run_times": {"this_property": ["Our DFT code, r²SCAN single point with density of states (11 atoms, 6×6×6 k-mesh, 1,584-point k-mesh for the density of states): 74 s on 16 vCPUs (AMD EPYC)."]}}